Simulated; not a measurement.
{"formula": "U3ScSb5", "space_group": "P6_3/mcm", "property": "Mössbauer parameters", "of": {"nucleus": "121Sb"}, "method": {"name": "r²SCAN+rVV10", "program": "dft", "known_error": "In our tests its isomer shifts missed 16 measured ones by 0.5 mm/s on average, and its quadrupole couplings missed 83 measured ones of various elements, three of them Sb's, by 10% in the median."}, "notes": ["The parameters are for atoms at rest. Velocities are for the γ ray of 37.13 keV. The coupling is eQVzz, for the ground level's tabulated quadrupole moment Q of −543 mb (Stone, IAEA, INDC(NDS)-0833, 2021). A site's number counts its element's sites in the structure's order.", "The hyperfine field rests on the calculated magnetic order, leaves out its orbital and dipolar parts, and isn't given as a value. At Sb in Pd₂MnSb it was 15% too large (Phys. Rev. C 13, OSTI 7362589).", "The isomer shift is against InSb, from the density at the nucleus by a straight line that is fitted to the measured shifts of 16 sites. In our tests that line put InSb itself at +0.47 mm/s, and not at zero. How well it ranks similar crystals hasn't been tested.", "Spin–orbit coupling is left out, which can move the gradients at and beside U and Sb. In our tests it moved some heavy elements' by next to nothing, and Bi's in Bi₂Se₃ by over half.", "The gradients are those of the magnetic state, whose order, uneven filling of the orbitals or slight distortion can give a site a gradient or an asymmetry that the structure's symmetry forbids.", "The remaining notes are on the crystal's structure and ground state.", "A partly filled 5f shell has several states in r²SCAN, and a calculation can end in one that is up to 0.1 eV per atom above the lowest, with another gap and another ranking of the magnetic orders. In our tests, r²SCAN's volumes for metals with moments on uranium ran from 4% too small to 7% too large.", "DFT can miss strong correlation in the 5f bands of uranium, so the real states at the Fermi level may be quite different.", "r²SCAN+rVV10 can give a metal moments that are too large, or that the real one lacks, and can choose the wrong order."], "caution": "The crystal's structure or ground state is in some doubt; see the notes after the results.", "values": {"sites": {"Sb1": {"isomer_shift_mm_per_s": 0.19, "quadrupole_coupling_mm_per_s": -12.24, "Vzz_1e21_V_per_m2": 27.9, "asymmetry": 0, "Vzz_axis": "along c (towards a neighbouring Sb)", "contact_hyperfine_field_T": null}, "Sb2": {"isomer_shift_mm_per_s": 0.97, "quadrupole_coupling_mm_per_s": -2.2, "Vzz_1e21_V_per_m2": 5.01, "asymmetry": 0.08, "Vzz_axis": "along c", "contact_hyperfine_field_T": null}}, "mean_isomer_shift_mm_per_s": 0.66}, "structure": {"cell": {"a": 9.294, "c": 6.244}, "sites": [["U", "6g", 0.3865, 0, 0.25], ["Sc", "2b", 0, 0, 0], ["Sb", "4d", "1/3", "2/3", 0], ["Sb", "6g", 0.7334, 0, 0.25]], "relaxed_in": "r²SCAN+rVV10", "starting_structure": "a measured one from the Crystallography Open Database"}, "ground_state": {"method": "r²SCAN+rVV10", "program": "dft", "energy_above_hull_meV_per_atom": 0, "magnetic_order": "ferromagnetic", "kind_of_order_is_decided_in_this_method": false}, "notes_on_the_results": {"notes": ["At Sb1 the calculation gives a contact hyperfine field of −31.9 T, counted as positive along the crystal's net spin moment.", "At Sb2 the calculation gives a contact hyperfine field of −21.5 T, counted as positive along the crystal's net spin moment.", "By Löwdin's projections, Sb1's valence shell holds 1.51 s and 3.39 p electrons, of which the p orbital along the axis of Vzz holds 0.97 electrons, and the two across it 1.21 each on average; Sb2's valence shell holds 1.49 s and 3.60 p electrons, of which the p orbital along the axis of Vzz holds 1.18 electrons, and the two across it 1.21 each on average. These counts move charge from anions to cations, so they compare only between sites with like neighbours, and to about 0.03 electron. In our tests such counts followed large changes of a gradient, but not always those of about 10%. In a few test crystals an s electron was worth about −19 mm/s of shift, and a p electron +1.", "The remaining notes are on the crystal's structure and ground state.", "The ground state's moments on uranium are the spins alone, without the orbital moments that spin–orbit coupling brings. The real moments on uranium, and their order, may be quite different, and in many such metals they vanish.", "The magnetic order is undecided, since the lowest states are too close to rank with confidence."]}, "run_times": {"this_property": ["r²SCAN+rVV10 single point with electric field gradients, 2 runs (18 atoms, spin-polarised): 98 s (216 k-points) and 2.6 min (490 k-points) on 16 vCPUs (AMD EPYC).", "r²SCAN+rVV10 single point (18 atoms, 288 k-points, spin-polarised): 2.5 min on 16 vCPUs (AMD EPYC).", "Together these used 1.8 vCPU-hours."]}}